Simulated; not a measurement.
{"formula": "Ca5Zn", "space_group": "P4/mmm", "property": "electric field gradients and quadrupole couplings", "method": {"name": "r²SCAN", "program": "dft", "known_error": "In our tests on 74 crystals, 83 quadrupole couplings of various elements lay typically 10% from the measured ones, and within 25% four times in five, though small ones can be far off."}, "notes": ["The gradients are for atoms at rest. Vzz is the tensor's principal value of largest size. A coupling is the size of eQVzz/h, for the isotope's tabulated quadrupole moment Q (Stone, IAEA, INDC(NDS)-0833, 2021). A site's number counts its element's sites in the structure's order."], "caution": "Some of these results are doubtful; see the notes after them.", "structure": {"cell": {"a": 3.795, "c": 15.236}, "sites": [["Ca", "1a", 0, 0, 0], ["Ca", "2g", 0, 0, 0.3857], ["Ca", "2h", 0.5, 0.5, 0.1918], ["Zn", "1d", 0.5, 0.5, 0.5]], "relaxed_in": "r²SCAN", "starting_structure": "a calculated one from the Alexandria database"}, "values": {"sites": {"Ca1": {"Vzz_1e21_V_per_m2": -0.35, "asymmetry": 0.0, "isotope": "43Ca", "quadrupole_coupling_size_MHz": 0.343, "highest_NQR_line_MHz": 0.074}, "Ca2": {"Vzz_1e21_V_per_m2": 0.4, "asymmetry": 0.0, "isotope": "43Ca", "quadrupole_coupling_size_MHz": 0.396, "highest_NQR_line_MHz": 0.085}, "Ca3": {"Vzz_1e21_V_per_m2": -0.28, "asymmetry": 0.0, "isotope": "43Ca", "quadrupole_coupling_size_MHz": 0.272, "highest_NQR_line_MHz": 0.058}, "Zn": {"Vzz_1e21_V_per_m2": 0.25, "asymmetry": 0.0, "Vzz_axis": "along c", "isotope": "67Zn", "quadrupole_coupling_size_MHz": 0.745, "highest_NQR_line_MHz": 0.224}}}, "ground_state": {"method": "r²SCAN", "program": "dft", "energy_above_hull_meV_per_atom": 12, "magnetic_order": "none"}, "notes_on_the_results": {"notes": ["At Zn, a coarser mesh of k-points changes the gradient by 15%.", "At Ca1, Ca2 and Ca3, a coarser mesh of k-points may change the gradient by up to a quarter, or by 0.04 × 10²¹ V/m² where it is small."]}, "run_times": {"this_property": ["r²SCAN single point with electric field gradients (6 atoms, 1,800 k-points): 8 s on 16 vCPUs (AMD EPYC).", "r²SCAN single point with electric field gradients (6 atoms, 864 k-points): 14 s on 4 vCPUs (AMD EPYC).", "Together these used 3.1 vCPU-minutes."]}}